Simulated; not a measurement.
{"formula": "SrBi2Nb2O9", "space_group": "Cmc2_1", "property": "the electronic and static permittivities, Born charges and optical vibrations at Γ", "method": {"name": "the dielectric response, starting from the crystal as relaxed in r²SCAN+D4", "program": "our DFT code", "run_in": "r²SCAN+D4", "as_run": ["Our DFT code calculated the response to a field by perturbation theory in r²SCAN, and the vibrations at Γ from displacements in r²SCAN+D4, for the relaxed crystal."], "by_quantity": ["birefringence: r²SCAN, of the electrons alone, at long wavelengths; in size", "electronic permittivity: r²SCAN", "refractive index: r²SCAN, of the electrons alone, at long wavelengths"], "in_general": "Perturbation theory gives the electronic permittivity and, except in most magnets, the Born charges. Where it can't take the ground state's functional, another stands in. Harmonic vibrations give the ions' part. Against measurements, r²SCAN's electronic permittivity was typically 5% off (HSE06's 2%), at worst 31% high or 66% low, and the top frequency 3%. Across 120 crystals, r²SCAN's static permittivity was typically 4% off below 20, and 21% above. Our DFT code gives the electrons' response and force constants. A repeat uses VASP. Our own scripts take slopes where runs give only forces or Berry phases, impose symmetry and sum rules, find the modes, and apply Gonze and Lee's formulas."}, "notes": ["Our DFT code calculated the response to a field by perturbation theory in r²SCAN, and the vibrations at Γ from displacements in r²SCAN+D4, for the relaxed crystal."], "caution": "Some of these results are doubtful; see the notes after them.", "structure": {"cell": {"a": 24.842, "b": 5.554, "c": 5.564}, "sites": [["Sr", "4a", 0, 0.2491, 0], ["Bi", "8b", 0.1997, 0.2205, 0.0687], ["Nb", "8b", 0.0841, 0.2509, 0.4948], ["O", "4a", 0, 0.2976, 0.4633], ["O", "8b", 0.068, 0.0209, 0.7395], ["O", "8b", 0.0854, 0.4714, 0.1943], ["O", "8b", 0.1576, 0.1846, 0.4614], ["O", "8b", 0.2496, 0.4821, 0.278]], "relaxed_in": "r²SCAN+D4", "starting_structure": "a calculated one from the Materials Project"}, "values": {"electronic_permittivity": "5.48 (in r²SCAN)", "static_permittivity": null, "refractive_index": "2.341 (in r²SCAN)", "birefringence": "0.03 (in r²SCAN)", "lowest_optical_vibration_at_Γ_in_cm⁻¹": 35, "highest_vibration_at_Γ_without_the_longitudinal_shift_in_cm⁻¹": 891, "highest_vibration_at_Γ_with_the_longitudinal_shift_in_cm⁻¹": 892}, "notes_on_the_results": {"notes": ["Electronic permittivity ε∞, with the ions held: 5.43 along a, 5.57 along b and 5.44 along c, with a mean of 5.48. Well below the gap and above the vibrations, the mean gives a refractive index of 2.341, and the birefringence is 0.030.", "Born charges in e, as means over directions, with their range over an element's sites: Sr +2.54, Bi +4.55, Nb +7.62, O −3.15 to −2.80.", "The static permittivity is too unsure to count as a result. It rests on a polar vibration so soft, at 35 cm⁻¹, that a small error in the forces would change it by more than a fifth. As calculated, the static permittivity would be 230 along a, 57.1 along b and 52.7 along c, with a mean of 113. The polar vibrations' mean frequency, weighted by what each adds and taken over inverse squares, is only roughly 43 cm⁻¹.", "Optical vibrations at Γ, without the longitudinal shift, run from 35 to 891 cm⁻¹, and number 81. The lowest one's kinetic energy is 57% Bi and 32% O, and the highest one's 99% O. With the field that a long polar wave brings, the highest frequency in any direction is 892 cm⁻¹."], "on_the_method": {"caveats": ["The static permittivity is too unsure to count as a result. It rests on a polar vibration so soft, at 35 cm⁻¹, that a small error in the forces would change it by more than a fifth."]}}, "run_times": {"this_calculation": ["Our DFT code, r²SCAN+D4 finite-difference Γ-point phonons with their ground state (28 atoms, 48 k-points): 8.2 min on 16 vCPUs (Intel Xeon).", "Our DFT code, r²SCAN DFPT permittivity and Born charges with their ground state (28 atoms, 48 k-points, further k-points of its own for the field's response): 3.5 min on 16 vCPUs (Intel Xeon).", "Together these used 3.1 vCPU-hours."]}}